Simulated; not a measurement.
{"material": "amorphous Sn₅₄Zn₃₇In₉ oxide", "family": "amorphous oxide semiconductors", "design": {"base": "Sn", "second": "Zn", "second_percent": 37, "third": "In", "third_percent": 9, "fourth": null, "fourth_percent": 0}, "nominal_atomic_percent": {"In": 3.48, "O": 61.32, "Sn": 20.89, "Zn": 14.31}, "method": "The learned potential PET-MAD-S 1.6 cooled 6 melts of about 102 atoms (starting temperature 3200 to 3900 K) at 71 to 86 K/ps, with its pressure corrected to DFT's, to 45% of their starting temperature, and then to 300 K in a few ps. r²SCAN+rVV10 then relaxed each glass's atoms and volume at 0 K. Springs kept the hot anions from pairing. So fast a quench leaves more disorder than a real glass has, and the composition may really crystallise or unmix. VASP then calculated the cells in r²SCAN+rVV10 at one k-point, without spin. A cell counts as relaxed if no force is over 0.15 eV/Å. A learned potential proposes how the ions follow a strain or a field, and directions in which it slides are pinned. That can leave one cell's modulus a fifth too high. The moduli are Voigt's averages, an upper bound. Neighbours are counted within 1.32 times the cation's usual distance to its three nearest anions, and their means are over the cations. The mean bond length averages each kind of bond's median. The formation energy is from the elements' crystals and molecules, whose runs had their own cutoff and k-meshes, with no correction. The electrons' responses are plain r²SCAN's. ε∞ is from our DFT code, by perturbation theory on a 3×3×3 mesh, with the cells as VASP had relaxed them. The ions' part of κ is VASP's, with Born charges from a finite field at one k-point. The spectrum is VASP's, of independent electrons on a 3×3×3 mesh, with the empty bands raised by HSE06's shift. Tauc's line is fitted where α is 30,000 to 200,000 per cm, and no gap is given where it ends well below the cells' lowest transitions. The index is at 633 nm, from our DFT code's ε∞, with that spectrum's dispersion.", "check_against_measurements": {"summary": "Against measurements on dense films and bulk glasses of oxides and oxynitrides, this method's mean error, and its root-mean-square error in a change, were: density 1% low and 5% (45 cases); Young's modulus 18% low and 21% (29 cases); index 1% high and 3% (34 cases); dielectric constant κ 3% low and 37% (76 cases); Tauc gap 13% low and 23% (31 cases, and 1 with no value). Over amorphous materials of all sorts, they were 1% high and 2% for 50 bond lengths, and 1% high and 13% for 53 coordination numbers. No formation energy or thermal conductivity was compared. Those cases had ε∞ from VASP's finite field at one k-point, so the index and κ with our DFT code's ε∞ haven't been compared with measurements.", "properties": {"density": {"bar": "met", "least_change_taken_as_resolved": "12%"}, "Young's modulus": {"bar": "missed, with an error in a change of 21% (23% among films), against a bar of 11% and 64% for predicting no change", "least_change_taken_as_resolved": "26%"}, "refractive index": {"bar": "missed, with an error in a change of 4.1% among films, against a bar of 3.5% and 19% for predicting no change", "least_change_taken_as_resolved": "7%"}, "dielectric constant κ": {"bar": "missed, with an error in a change of 37% (45% among films), against a bar of 15% and 90% for predicting no change", "least_change_taken_as_resolved": "57%"}, "mean bond length": {"bar": "missed, with an error in a change of 2.7% among films, against a bar of 2% and 22% for predicting no change", "least_change_taken_as_resolved": "4%"}, "mean coordination number": {"bar": "missed, with an error in a change of 13% (15% among films), against a bar of 10% and 69% for predicting no change", "least_change_taken_as_resolved": "17%"}}}, "density_g_per_cm3": {"mean": 6.393, "standard_error": 0.051, "cells": 6}, "youngs_modulus_gpa": {"mean": 122.615, "standard_error": 2.945, "cells": 6}, "refractive_index": {"mean": 2.142, "standard_error": 0.006, "cells": 4}, "static_dielectric_constant": {"mean": 14.969, "standard_error": 0.563, "cells": 4}, "mean_coordination": {"mean": 5.356, "standard_error": 0.031, "cells": 6}, "mean_bond_length_angstrom": {"mean": 2.058, "standard_error": 0.004, "cells": 6}, "formation_energy_ev_per_atom": {"mean": -1.716, "standard_error": 0.005, "cells": 6}, "reuss_lower_bound_on_youngs_modulus_gpa": 114.602, "neighbours": {"In": {"O": {"number": 5.818, "median_distance_angstrom": 2.174}}, "O": {"In": {"number": 0.342, "median_distance_angstrom": 2.174}, "Sn": {"number": 1.952, "median_distance_angstrom": 2.061}, "Zn": {"number": 1.086, "median_distance_angstrom": 2.018}}, "Sn": {"O": {"number": 5.748, "median_distance_angstrom": 2.061}}, "Zn": {"O": {"number": 4.667, "median_distance_angstrom": 2.018}}}, "notes_on_the_results": {"remarks": ["HSE06's highest filled and lowest empty levels at Γ, which may be a defect's, lie 2.39, 2.38, 2.31, 1.98 eV apart in the cells. It puts the six levels on each side of the gap 1.18 eV further apart, on average, than r²SCAN does.", "No Tauc gap is given, since the fitted line ends below the cells' lowest transitions.", "The cells' own indices are 2.152, 2.151, 2.127, 2.141, and those cells' mean density is 6.455 g/cm³."]}, "run_times": ["r²SCAN response to a field in our DFT code, 4 runs (101 to 103 atoms): 28 to 33 s each on one H100."]}